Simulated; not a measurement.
{"formula": "Rb2Hf3OF12", "space_group": "R-3m", "property": "elastic stiffness", "method": {"name": "r²SCAN, from the stresses under strains of about 1% with the atoms relaxed, at 0 K", "program": "dft", "known_error": "In our tests of r²SCAN on semiconductors and insulators without moments, the bulk modulus was typically 6% from the measured one (167 crystals), and the shear modulus 4%, mostly too high (57)."}, "notes": ["The constants are the independent ones, in Voigt's notation, with x along a and y in the plane of a and b.", "The first three moduli are a polycrystal's, as Hill's means of Reuss's and Voigt's bounds, and they give the sound speeds and the Debye temperature. The hydrostatic bulk modulus is a single crystal's, in the limit of zero pressure. The minimum conductivity is Cahill's estimate of what vibrations alone would carry in the same solid fully disordered, at high temperature, and isn't the crystal's.", "An elastically stable crystal can still have unstable vibrations.", "The values leave out spin–orbit coupling.", "The remaining notes are on the crystal's structure and ground state.", "The gap of a halide in r²SCAN is typically 25 to 35% too narrow, by our tests."], "structure": {"cell": {"a": 7.692, "c": 29.828}, "sites": [["Rb", "3a", 0, 0, 0], ["Rb", "3b", 0, 0, 0.5], ["Rb", "6c", 0, 0, 0.1376], ["Hf", "18h", 0.151, 0.849, 0.2734], ["O", "6c", 0, 0, 0.2878], ["F", "18f", 0.3515, 0, 0], ["F", "18h", 0.1119, 0.8881, 0.5951], ["F", "18h", 0.1442, 0.8558, 0.2071], ["F", "18h", 0.1635, 0.8365, 0.9261]], "relaxed_in": "r²SCAN", "starting_structure": "a measured one from the Crystallography Open Database"}, "values": {"bulk_modulus_GPa": 65.7, "shear_modulus_GPa": 37.3, "young_modulus_GPa": 94.1, "poisson_ratio": 0.26, "elastically_stable": true, "elastic_constants_GPa": {"C11": 173, "C12": 63.2, "C13": 25.8, "C33": 77.5, "C44": 23.4, "C14": -1.1}, "density_g_per_cm3": 6.2, "hydrostatic_bulk_modulus_GPa": 58.9, "bulk_modulus_bounds_GPa": [58.9, 72.5], "shear_modulus_bounds_GPa": [33.8, 40.8], "universal_anisotropy_index": 1.3, "bulk_over_shear_modulus": 1.76, "young_moduli_along_x_y_z_GPa": [146, 146, 71.9], "linear_compressibilities_along_x_y_z_per_TPa": [3.05, 3.05, 10.9], "longitudinal_sound_speed_km_per_s": 4.32, "transverse_sound_speed_km_per_s": 2.45, "mean_sound_speed_km_per_s": 2.73, "debye_temperature_K": 336, "minimum_lattice_thermal_conductivity_W_per_m_K": 0.88}, "ground_state": {"method": "r²SCAN", "program": "dft", "energy_above_hull_meV_per_atom": 0, "magnetic_order": "none"}, "run_times": {"this_property": ["r²SCAN relaxation in a fixed cell for the elastic constants, 5 runs (36 atoms, 49 k-points): from 20 s (2 steps) to 32 s (5 steps) on 16 vCPUs, summing to 2.3 min."]}}